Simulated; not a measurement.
{"formula": "AgIn2SbTe2", "space_group": "I-4m2", "property": "refractive index and optical absorption", "method": {"name": "r²SCAN+rVV10 by independent particles, moved to HSE06's gap, without excitons, local fields, phonons or spin–orbit coupling", "program": "dft"}, "notes": ["The remaining notes are on the crystal's structure and ground state.", "r²SCAN+rVV10 puts Cu's and Ag's filled d levels too high, so such a compound's gap is typically 0.6 to 1.1 eV too narrow, and can close.", "With spin–orbit coupling a gap in r²SCAN+rVV10 is usually too narrow, so it needn't be nearer the real one than the gap without."], "caution": "Some of these results are doubtful; see the notes after them.", "structure": {"cell": {"a": 4.563, "c": 19.538}, "sites": [["Ag", "2a", 0, 0, 0], ["In", "4e", 0, 0, 0.3338], ["Sb", "2c", 0, 0.5, 0.25], ["Te", "4f", 0, 0.5, 0.5804]], "relaxed_in": "r²SCAN+rVV10", "starting_structure": "a calculated one, made by putting other elements into a structure from the Materials Project or the Crystallography Open Database and relaxing it with the learned potential PET-OMat"}, "values": {"refractive_index_at_589_nm": null, "onset_of_direct_absorption_at_1_per_μm_eV": null}, "ground_state": {"method": "r²SCAN+rVV10", "program": "dft", "energy_above_hull_meV_per_atom": 17, "magnetic_order": "none"}, "notes_on_the_results": {"notes": ["The unshifted direct gap is under 0.15 eV. The dipoles grow as one over that gap, and a shift doesn't shrink them, so the absorption near the edge can be far too high. So none of the figures in these notes is given as a value.", "Optical spectrum by independent particles, in the DFT code with r²SCAN+rVV10, without excitons, local fields, phonons or spin–orbit coupling. Every transition is moved up by 0.39 eV, which makes the least direct gap 0.50 eV, as in HSE06. That is also its band gap.", "The transition across r²SCAN+rVV10's least direct gap, at Γ, is allowed: its Kane energy 2|p|²/m is 4.9 eV, as a mean over polarisations (7.4 across c and 0.00 along c). That is summed over the 2 transitions within about 0.03 eV of the lowest.", "Averaged over polarisations, absorption reaches 1 per μm (10⁴ cm⁻¹) at 0.54 eV, which is 0.04 eV above the band gap of 0.50 eV, and 10 per μm at 1.68 eV. At 589 nm (2.10 eV) it is 14 per μm.", "Some polarisation reaches 1 per μm at 0.52 eV, and at 0.70 eV all of them do, a spread of 0.18 eV. By axis, it is first reached at 0.52 eV across c and 0.70 eV along c.", "Up to 8 eV, the mean ε₂ has a peak of 13 at 4.3 eV.", "With the ions held, the mean permittivity is 11.19 in the static limit, for a long-wave index of 3.35 and a birefringence of 0.011. At 589 nm the mean refractive index is 3.30 (3.22 across c and 3.45 along c), with a birefringence of 0.229. That photon's energy lies above the direct gap, so the index there is the real part of a complex one, and can change fast with the wavelength. The mean index doesn't rise from 656 nm to 486, where it is 3.48 and 3.41, so it has no Abbe number.", "Sunlight (AM1.5G) offers 66.7 mA/cm² above the band gap of 0.50 eV, of which a film 500 nm thick on a mirror, with no reflection at its front, absorbs 63.6. With only the radiative loss of a perfect absorber with that gap, the film's efficiency would be 14.1%.", "The shift exceeds the gap that it corrects, so the strength of the absorption near the edge is uncertain. If p, d or f levels of Sb and Te form a band edge, spin–orbit coupling mixes them, which can shrink the spread between polarisations."], "on_the_method": {"known_error": "Our tests don't cover a spectrum that fails its checks."}}, "run_times": {"this_property": ["HSE06 single point, 2 runs (6 atoms, 72 k-points): 26 to 62 s each on 16 vCPUs (AMD EPYC).", "HSE06 single point with band energies (6 atoms, 72 k-points, bands at 3 k-points): 34 s on 16 vCPUs (AMD EPYC).", "r²SCAN+rVV10 single point with independent-particle optics, 2 runs (6 atoms, 243 k-points): 44 s (1 k-point for the optics, 9 empty bands) and 3.4 min (36 empty bands) on 4 vCPUs.", "Together these used 49 vCPU-minutes."]}}